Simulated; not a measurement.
{"formula": "La3Rh4Al7", "space_group": "C2/m", "property": "Bader charges", "method": {"name": "r²SCAN, with Bader's analysis of the density", "program": "our DFT code", "known_error": "In our tests on over 100 crystals, our DFT code's and VASP's mean charges of an element differed by 0.01 e in the median, and by about 0.3 e at most, in perchlorates, where our DFT code's match a calculation with all the electrons."}, "notes": ["Sites are numbered by element in the order of the structure's list, and are given only where an element's atoms differ by 0.05 e or more.", "A Bader charge is not an oxidation state: in a salt it's usually smaller, and in an alloy it also counts how the atoms share the space.", "Our own script averages the atoms' charges, and gives any maximum of the density on a bond between two like atoms of a non-metal or metalloid to those atoms.", "Electrons between the atoms, as in an electride, count as an atom's unless the density has a maximum there."], "values": {"mean_charges_e": {"La": 1.38, "Rh": -2.74, "Al": 0.97}, "charges_of_unlike_sites_e": {"La1": 1.5, "La2": 1.32, "Rh1": -2.8, "Rh2": -2.67, "Al1": 0.25, "Al2": 1.06, "Al3": 1.05, "Al4": 1.17}, "mean_basin_volumes_Å3": {"La": 21.0, "Rh": 29.7, "Al": 12.3}}, "structure": {"cell": {"a": 15.55, "b": 4.319, "c": 9.713, "beta": 124.7}, "sites": [["La", "2a", 0, 0, 0], ["La", "4i", 0.3058, 0, 0.3002], ["Rh", "4i", 0.1055, 0, 0.8329], ["Rh", "4i", 0.3353, 0, 0.7079], ["Al", "2c", 0, 0, 0.5], ["Al", "4i", 0.151, 0, 0.42], ["Al", "4i", 0.3157, 0, 0.9822], ["Al", "4i", 0.4937, 0, 0.7061]], "relaxed_in": "r²SCAN", "starting_structure": "a calculated one from the Alexandria database"}, "ground_state": {"method": "r²SCAN", "program": "our DFT code", "energy_above_hull_meV_per_atom": 86, "magnetic_order": "none"}, "run_times": {"this_property": ["Our DFT code, r²SCAN single point with Bader charges (14 atoms, 375 k-points): 25 s on 16 vCPUs (Intel Xeon)."]}}